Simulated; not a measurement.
{"formula": "Zr2Fe3Al", "space_group": "P6_3/mmc", "property": "orbital make-up of the electronic states", "method": {"name": "r²SCAN, with Löwdin's projections of the states", "program": "our DFT code", "known_error": "In our tests on 61 crystals, our DFT code and VASP agreed within 0.05 eV on a centre and 1 point on a share nine times in ten, but another choice of orbitals often changes a share by 10 to 60% of itself, and typically moves a centre by 0.1 eV, or by 0.3 for an early metal's d and 0.7 for a metal's p."}, "notes": ["Our DFT code projects the states on free atoms' orbitals, made orthogonal by Löwdin's method, and our own script averages over energy, so counts and shares are approximate.", "A shell's centre is the mean energy of the middle 80% of its filled states, over all its element's atoms, and its marks are the means around their 10% and 90% points. Its count includes its share of the bonds, so a formally empty shell has one too.", "Energies are from the Fermi level, and states are counted down to −12 eV, or −17 for Zr 4d and Al 3p. A shell may have gaps between its marks, so its centre is a mean and needn't be a level. Weight in a distant band can pull a mark far out, and the centre too.", "Densities of states are of both spins, and are converged to about 5%, except beside narrow peaks and in dips. Those at the Fermi level are averaged over about 0.1 eV, so beside a steep edge they take in its tail.", "The rest of the states lies in shells that aren't named, such as most elements' outer s, or in no orbital, as between the atoms. Most metals' empty p shells aren't projected on, so their neighbours' counts and shares take in part of that weight.", "The remaining notes are on the crystal's structure and ground state.", "r²SCAN can give a metal moments that are too large, or that the real one lacks, and can choose the wrong order."], "caution": "The crystal's structure or ground state is in some doubt; see the notes after the results.", "values": {"filled_shells": {"Zr 4d": {"electrons_per_atom": 3.2, "centre_eV": -2.06, "lower_mark_eV": -4.5, "upper_mark_eV": -0.5}, "Fe 3d": {"electrons_per_atom": 6.8, "centre_eV": -2.36, "lower_mark_eV": -3.9, "upper_mark_eV": -0.8}, "Al 3p": {"electrons_per_atom": 2.6, "centre_eV": -2.84, "lower_mark_eV": -5.2, "upper_mark_eV": -0.7}}, "states_at_the_fermi_level_per_eV_per_atom": 0.57, "mean_states_per_eV_per_atom_in_ranges_from_the_fermi_level": {"−1.5 to 0 eV": 1.12, "−0.3 to 0 eV": 0.49, "0 to 0.3 eV": 0.67, "0 to 1.5 eV": 0.92}, "shares_at_the_fermi_level_percent": {"Fe 3d": 41, "Zr 4d": 35, "Al 3p": 10, "the rest": 14}, "states_at_the_fermi_level_per_eV_per_atom_of_its_element": {"Zr 4d": 0.6, "Fe 3d": 0.47, "Al 3p": 0.34}}, "structure": {"cell": {"a": 5.054, "c": 8.291}, "sites": [["Zr", "4f", "1/3", "2/3", 0.0638], ["Fe", "6h", 0.8288, 0.6576, 0.25], ["Al", "2a", 0, 0, 0]], "relaxed_in": "r²SCAN", "starting_structure": "a calculated one from the Materials Project"}, "ground_state": {"method": "r²SCAN", "program": "our DFT code", "energy_above_hull_meV_per_atom": 0, "magnetic_order": "antiferromagnetic"}, "notes_on_the_results": {"notes": ["Within 1.5 eV of the Fermi level the density of states, per eV and atom and averaged over about 0.1 eV, is highest (1.88) at −1.10 eV. Within 1.5 eV of the Fermi level it is lowest (0.44) at −0.15 eV.", "The remaining notes are on the crystal's structure and ground state.", "Learned potentials relaxed some other structures of this formula and put them higher, and DFT didn't calculate them, so one may still be lower.", "In its magnetic order, a distortion shifts atoms by up to 0.02 Å, which is averaged out in the structure that is given."]}, "run_times": {"this_property": ["Our DFT code, r²SCAN single point with density of states (24 atoms, 192 k-points, 900-point k-mesh for the density of states, spin-polarised): 86 s on 16 vCPUs (AMD EPYC)."]}}